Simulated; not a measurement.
{"formula": "TiRuIrGa", "space_group": "F-43m", "property": "spin–orbit splittings at the band edges", "method": {"name": "r²SCAN with spin–orbit coupling", "program": "dft", "known_error": "In our tests on 11 semiconductors with no atom heavier than tellurium, r²SCAN's split-off energies were typically 5% under the measured ones (in Carrier and Wei, arXiv:cond-mat/0403409), while its gaps are usually too narrow, and its spin splittings have had only one test against measurement (Sakano et al., arXiv:1205.3005)."}, "notes": ["The bands, and so the gap, were made self-consistent with spin–orbit coupling, with no atom moved.", "Coordinates of k are in the reciprocal axes of the conventional cell.", "The remaining notes are on the crystal's structure and ground state.", "The ground state's two gaps alone don't show whether spin–orbit coupling has inverted the bands.", "In an intermetallic compound, boride, carbide or silicide of a transition metal, the gap in r²SCAN can be too wide as well as too narrow."], "structure": {"cell": {"a": 6.073}, "sites": [["Ti", "4a", 0, 0, 0], ["Ru", "4c", 0.25, 0.25, 0.25], ["Ir", "4d", 0.75, 0.75, 0.75], ["Ga", "4b", 0.5, 0.5, 0.5]], "relaxed_in": "r²SCAN", "starting_structure": "a calculated one from the Open Quantum Materials Database"}, "values": {"r²SCAN_gap_without_the_coupling_eV": 0.06, "r²SCAN_gap_with_the_coupling_eV": 0.06, "valence_top_at": "near k = (0.04, 0.01, 0)", "conduction_bottom_at": "near k = (0.81, 0, 0)", "valence_split_off_energy_eV": 0.053, "valence_spin_splitting_meV": 21, "conduction_spin_splitting_meV": 0}, "ground_state": {"method": "r²SCAN", "program": "dft", "energy_above_hull_meV_per_atom": 0, "magnetic_order": "none"}, "notes_on_the_results": {"notes": ["Without the coupling, the valence edge at Γ is a threefold level. With it, the edge there is fourfold, counting spins, and a twofold level lies 53 meV lower, which is the split-off energy.", "Without the coupling, the conduction edge isn't a threefold level that lies clear of the other bands, so it gets no split-off energy.", "Spins at the valence edge: the band's two branches lie 21 meV apart. The edge lies 0.045 Å⁻¹ from Γ, where time reversal makes them meet, and 56 meV higher than the band there. That is more than the splitting, so the edge has been moved by something else, and no linear coefficient describes it.", "Spins at the conduction edge: the band's two branches lie within 1 meV of each other. The edge is a valley away from the k-points at which time reversal makes them meet, so it has no linear coefficient. Of such points the band comes nearest to the edge at X, 5.6 meV higher, near which its branches part by 2αk, with α of 0.10 eV Å across [1 0 0] and next to nothing along it."]}, "run_times": {"this_property": ["r²SCAN+SOC single point with band energies (4 atoms, 8×8×8 k-mesh, with a search for the band edges over many further k-points): 15 s on 4 vCPUs (AMD EPYC)."]}}